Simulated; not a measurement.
{"formula": "YMg5Au6", "space_group": "P2/m", "property": "plasma frequency and Fermi velocity", "method": {"name": "r²SCAN", "program": "The DFT code and BoltzTraP2 26.3.1", "known_error": "In our tests on 28 metals, its plasma frequencies missed the measured ones by 13% in the median and were mostly too high, most of all in the magnets Fe and FeSn, at 1.7 and 2.6 times the measured."}, "notes": ["BoltzTraP2 interpolated the bands from 1958 irreducible k-points. The sums over the Fermi surface are at 300 K, without spin–orbit coupling. The plasma frequency is Drude's, unscreened. All electrons are taken to have one mean free path λ, which isn't calculated. Correlations that make electrons heavier are left out."], "caution": "Some of these results are doubtful; see the notes after them.", "structure": {"cell": {"a": 4.723, "b": 6.715, "c": 7.426, "beta": 108.32}, "sites": [["Y", "1a", 0, 0, 0], ["Mg", "1b", 0, 0.5, 0], ["Mg", "2m", 0.3281, 0, 0.6585], ["Mg", "2n", 0.3353, 0.5, 0.6745], ["Au", "2j", 0.5, 0.2641, 0], ["Au", "4o", 0.1742, 0.2621, 0.3434]], "relaxed_in": "r²SCAN", "starting_structure": "a calculated one from the Alexandria database"}, "values": {"plasma_frequency_eV": 5.98, "rms_fermi_velocity_1e5_m_per_s": 8.77, "resistivity_times_mean_free_path_1e-16_ohm_m2": 12.7, "lowest_plasma_frequency_eV": 5.32, "highest_plasma_frequency_eV": 6.39, "resistivity_times_mean_free_path_along_best_axis_1e-16_ohm_m2": 11.6, "resistivity_times_mean_free_path_along_worst_axis_1e-16_ohm_m2": 15.0}, "ground_state": {"method": "r²SCAN", "program": "dft", "energy_above_hull_meV_per_atom": 28, "magnetic_order": "none"}, "notes_on_the_results": {"notes": ["The plasma frequency is 6.39 eV along b, 6.18 at 3° from a and 5.32 at 3° from the normal to the ab plane, with a root mean square of 5.98.", "The resistivity times λ is 11.6 × 10⁻¹⁶ Ω m² along b, 11.9 along a and 15.0 normal to the ab plane, with a harmonic mean of 12.7.", "A check of the slopes at some points suggests that the interpolation makes the plasma frequency about 6% too low.", "The remaining notes are on the crystal's structure and ground state.", "The crystal's structure is within 0.1 Å of space group Cmmm."]}, "run_times": {"this_property": ["r²SCAN single point with band energies, 8 runs (12 atoms, 192 k-points): from 18 s (bands at 266 k-points) to 83 s (bands at 710 k-points) on 16 vCPUs, summing to 6.1 min.", "BoltzTraP2, band interpolation and Boltzmann transport, 4 runs (12 atoms, 7 bands): from 9 s (108 irreducible k-points) to 29 s (1,958 irreducible k-points) on 4 vCPUs (AMD EPYC), summing to 64 s.", "Together these used 1.7 vCPU-hours."]}}